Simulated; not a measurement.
{"formula": "RbSrRhF6", "space_group": "Imma", "property": "refractive index and optical absorption", "method": {"name": "r²SCAN by independent particles, moved to HSE06's gap, without excitons, local fields, phonons or spin–orbit coupling", "program": "dft"}, "notes": ["If this gap lies between the filled and the empty d levels of Rh, excitations within that shell can absorb light far below it.", "The onsets share the error of HSE06's gap. In our tests on 13 compounds of Ru, Rh or Os without moments, to which it gave under 2.3 eV, HSE06's gap was always wider than the measured one, by 0.35 eV on average.", "The remaining notes are on the crystal's structure and ground state.", "In our tests on compounds of Rh, Ir, Pd, Pt or Au with oxygen or a halogen, the gap in r²SCAN was typically 30 to 50% narrower than HSE06's, which may itself be too wide."], "caution": "Some of these results are doubtful; see the notes after them.", "structure": {"cell": {"a": 7.366, "b": 8.04, "c": 10.269}, "sites": [["Rb", "4e", 0, 0.25, 0.5958], ["Sr", "4a", 0, 0, 0], ["Rh", "4c", 0.25, 0.25, 0.25], ["F", "4e", 0, 0.25, 0.1757], ["F", "4e", 0, 0.25, 0.8785], ["F", "16j", 0.2111, 0.0763, 0.3827]], "relaxed_in": "r²SCAN", "starting_structure": "a calculated one from the Alexandria database"}, "values": {"refractive_index_at_long_wavelengths": 1.55, "electronic_permittivity": 2.4, "refractive_index_at_589_nm": 1.57, "refractive_index_at_589_nm_by_polarisation": {"along a": 1.6, "along b": 1.55, "along c": 1.56}, "birefringence_at_long_wavelengths": 0.025, "birefringence_at_589_nm": 0.046, "abbe_number": 33, "onset_of_direct_absorption_at_1_per_μm_eV": 4.0, "onset_above_band_gap_eV": 0.64, "onset_of_direct_absorption_at_10_per_μm_eV": 4.05, "direct_absorption_at_589_nm_per_μm": 0, "efficiency_of_an_ideal_solar_cell_0.5_μm_thick_by_direct_absorption_percent": 0.5}, "ground_state": {"method": "r²SCAN", "program": "dft", "energy_above_hull_meV_per_atom": 34, "magnetic_order": "none"}, "notes_on_the_results": {"notes": ["The shift to HSE06's gap, of 1.86 eV, is probably set by d or f levels. It would then be false for the other transitions, and this spectrum far from the real one.", "Every transition is moved up by 1.86 eV, which makes the least direct gap 3.37 eV, as in HSE06. That is also its band gap, to within 0.02 eV.", "The transition across r²SCAN's least direct gap, at Γ, is forbidden or nearly so: its Kane energy 2|p|²/m is under 0.01 eV. No transition at that point up to 3.0 eV higher has a mean Kane energy of 1 eV.", "Direct absorption that is under 1 per μm, but can still matter in a thick piece, begins at the least direct gap of 3.37 eV.", "Some polarisation reaches 1 per μm at 3.98 eV, and at 4.80 eV all of them do, a spread of 0.82 eV. By axis, it is first reached at 3.98 eV along a, 4.80 eV along b and 4.76 eV along c.", "Up to 10 eV, the mean ε₂, smoothed by 0.1 eV, has peaks of 0.96 at 4.2 eV, 2.2 at 7.9 eV and 2.8 at 8.7 eV.", "The shift exceeds the gap that it corrects, so the strength of the absorption near the edge is uncertain."], "on_the_method": {"known_error": "In our test on pyrite, in which so large a shift was set by d levels, this method put the edge of absorption over 1 eV too high."}}, "run_times": {"this_property": ["HSE06 single point with band energies (18 atoms, 3×3×3 k-mesh, bands at 5 k-points): 41 s on 16 vCPUs (Intel Xeon).", "r²SCAN single point with independent-particle optics (18 atoms, 72 k-points, 36-point k-mesh for the optics, 160 bands, k·p interpolation between the k-points): 51 s on 4 vCPUs (AMD EPYC).", "r²SCAN single point with independent-particle optics (18 atoms, 72 k-points, 1 k-point for the optics, 48 empty bands): 15 s on 4 vCPUs (AMD EPYC).", "Together these used 15 vCPU-minutes."]}}